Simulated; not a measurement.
{"formula": "ZnGa2Te2Se2", "space_group": "P1", "property": "orbital make-up of the electronic states", "method": {"name": "r²SCAN+rVV10, with Löwdin's projections of the states", "program": "our DFT code", "known_error": "In our tests on 61 crystals, our DFT code and VASP agreed within 0.05 eV on a centre and 1 point on a share nine times in ten, but another choice of orbitals often changes a share by 10 to 60% of itself, and typically moves a centre by 0.1 eV, or by 0.3 for an early metal's d and 0.7 for a metal's p."}, "notes": ["Our DFT code projects the states on free atoms' orbitals, made orthogonal by Löwdin's method, and our own script averages over energy, so counts and shares are approximate.", "A shell's centre is the mean energy of the middle 80% of its filled states, over all its element's atoms, and its marks are the means around their 10% and 90% points. Its count includes its share of the bonds, so a formally empty shell has one too.", "In our tests against measurement (in arXiv:1505.05245 and arXiv:2007.11150), r²SCAN put the d states of Zn and Cd 1.6 to 3.2 eV too high.", "Energies are from the valence-band top, and states are counted down to −17 eV. A shell may have gaps between its marks, so its centre is a mean and needn't be a level. Weight in a distant band can pull a mark far out, and the centre too.", "The shares of the highest filled and the lowest empty state are means over any states that are degenerate with them. Those within 0.3 eV can differ, since a flatter band nearby can outweigh that state.", "The rest of the states lies in shells that aren't named, such as most elements' outer s, or in no orbital, as between the atoms. Most metals' empty p shells aren't projected on, so their neighbours' counts and shares take in part of that weight.", "These states are calculated without spin–orbit coupling, which would split Se 4p and Te 5p.", "The remaining notes are on the crystal's structure and ground state.", "The gap in r²SCAN+rVV10 is typically 20 to 30% too narrow, by our tests.", "With spin–orbit coupling a gap in r²SCAN+rVV10 is usually too narrow, so it needn't be nearer the real one than the gap without."], "values": {"filled_shells": {"Zn 3d": {"electrons_per_atom": 10.0, "centre_eV": -6.85, "lower_mark_eV": -7.0, "upper_mark_eV": -6.5}, "Ga 4s": {"electrons_per_atom": 1.1, "centre_eV": -7.12, "lower_mark_eV": -12.8, "upper_mark_eV": -4.2}, "Ga 4p": {"electrons_per_atom": 1.8, "centre_eV": null, "lower_mark_eV": null, "upper_mark_eV": -1.6}, "Te 5s": {"electrons_per_atom": 1.7, "centre_eV": -10.83, "lower_mark_eV": -11.6, "upper_mark_eV": -6.0}, "Te 5p": {"electrons_per_atom": 4.4, "centre_eV": -2.29, "lower_mark_eV": -5.5, "upper_mark_eV": -0.6}, "Se 4p": {"electrons_per_atom": 4.6, "centre_eV": -2.84, "lower_mark_eV": -6.0, "upper_mark_eV": -0.9}}, "shares_within_0.3_eV_of_the_valence_band_top_percent": {"Te 5p": 64, "Se 4p": 26, "Ga 4p": 4, "Te 5s": 2, "Zn 3d": 1, "the rest": 3}, "shares_within_0.3_eV_of_the_conduction_band_bottom_percent": {"Ga 4s": 31, "Te 5p": 19, "Se 4p": 15, "Ga 4p": 9, "Te 5s": 3, "the rest": 22}, "shares_of_the_highest_filled_state_percent": {"Te 5p": 63, "Se 4p": 27, "Ga 4p": 4, "Te 5s": 2, "Zn 3d": 1, "the rest": 3}, "shares_of_the_lowest_empty_state_percent": {"Ga 4s": 31, "Te 5p": 13, "Se 4p": 13, "Te 5s": 9, "Ga 4p": 1, "the rest": 33}}, "structure": {"cell": {"a": 5.717, "b": 5.787, "c": 6.928, "alpha": 113.6, "beta": 113.98, "gamma": 90.07}, "sites": [["Zn", "1a", 0, 0, 0], ["Ga", "1a", 0.2722, 0.7675, 0.4973], ["Ga", "1a", 0.4993, 0.535, 0.9952], ["Te", "1a", 0.0995, 0.1506, 0.7246], ["Te", "1a", 0.868, 0.3905, 0.2714], ["Se", "1a", 0.3942, 0.9025, 0.2544], ["Se", "1a", 0.6319, 0.6291, 0.7386]], "relaxed_in": "r²SCAN+rVV10", "starting_structure": "a calculated one from the Open Quantum Materials Database"}, "ground_state": {"method": "r²SCAN+rVV10", "program": "our DFT code", "energy_above_hull_meV_per_atom": 15, "magnetic_order": "none"}, "notes_on_the_results": {"notes": ["Part of Ga 4p lies far down, among the s bands, which pull its lower mark down to −12.6 eV, and can pull its centre too, which comes out at −5.17 eV, so neither is given as a value."]}, "run_times": {"this_property": ["Our DFT code, r²SCAN+rVV10 single point with density of states (7 atoms, 5×5×5 k-mesh, 1,210-point k-mesh for the density of states): 82 s on 16 vCPUs (AMD EPYC)."]}}